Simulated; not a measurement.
{"formula": "Y4CoGa3", "space_group": "Pmm2", "property": "Bader charges", "method": {"name": "r²SCAN, with Bader's analysis of the density", "program": "our DFT code", "known_error": "In our tests on over 100 crystals, our DFT code's and VASP's mean charges of an element differed by 0.01 e in the median, and by about 0.3 e at most, in perchlorates, where our DFT code's match a calculation with all the electrons."}, "notes": ["Sites are numbered by element in the order of the structure's list, and are given only where an element's atoms differ by 0.05 e or more.", "A Bader charge is not an oxidation state: in a salt it's usually smaller, and in an alloy it also counts how the atoms share the space.", "Our own script averages the atoms' charges, and gives any maximum of the density on a bond between two like atoms of a non-metal or metalloid to those atoms.", "Electrons between the atoms, as in an electride, count as an atom's unless the density has a maximum there.", "The remaining notes are on the crystal's structure and ground state.", "r²SCAN puts the magnetic metals Cr, Fe and Co too low in energy beside many of their compounds, so one that has been made can seem unstable, most of all where that element is among its competing phases.", "r²SCAN can give a metal moments that are too large, or that the real one lacks, and can choose the wrong order."], "structure": {"cell": {"a": 4.121, "b": 4.157, "c": 10.808}, "sites": [["Y", "1a", 0, 0, 0], ["Y", "1b", 0, 0.5, 0.2944], ["Y", "1c", 0.5, 0, 0.5168], ["Y", "1d", 0.5, 0.5, 0.7908], ["Co", "1a", 0, 0, 0.7145], ["Ga", "1b", 0, 0.5, 0.5828], ["Ga", "1c", 0.5, 0, 0.2242], ["Ga", "1d", 0.5, 0.5, 0.0795]], "relaxed_in": "r²SCAN", "starting_structure": "a calculated one from the Alexandria database"}, "values": {"mean_charges_e": {"Y": 1.52, "Co": -1.54, "Ga": -1.52}, "charges_of_unlike_sites_e": {"Y1": 1.52, "Y2": 1.56, "Y3": 1.53, "Y4": 1.48}, "mean_basin_volumes_Å3": {"Y": 18.0, "Co": 26.9, "Ga": 28.7}}, "ground_state": {"method": "r²SCAN", "program": "our DFT code", "energy_above_hull_meV_per_atom": 69, "magnetic_order": "ferromagnetic"}, "run_times": {"this_property": ["Our DFT code, r²SCAN single point with Bader charges (8 atoms, 480 k-points, spin-polarised): 60 s on 16 vCPUs (AMD EPYC)."]}}